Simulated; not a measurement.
{"property": "capture of carriers at a defect's level", "host": "zinc-blende BAs", "formula": "BAs", "space_group": "F-43m", "defect": "Bi on a site of B", "symbol": "Bi_B", "level": "(+2/+1)", "series": ["Capture at the levels of Bi_B in zinc-blende BAs", "Capture at the (+2/+1) level of Bi_B in zinc-blende BAs, alone and with a neighbouring defect", "Capture at the (+2/+1) level of defects on a site of B in zinc-blende BAs", "Capture at the (+2/+1) level of Bi on a cation's site, in several hosts"], "method": "Every value is calculated by DFT, and not measured, in our plane-wave PAW DFT code. Each is under its method's name: the screened hybrid HSE06; DD-r²SCAN, which is r²SCAN with a share of 1/ε∞ = 0.107 of unscreened exact exchange; the middle-range hybrid HISS; or plain r²SCAN, whose gap is too narrow. The cell has 216 sites, on r²SCAN's lattice, with a shifted 2×2×2 k-mesh and smooth cutoffs centred on 300 eV (HSE06 and HISS) and 360 eV (DD-r²SCAN and r²SCAN). The defect's runs and the band edges take large frozen cores for As. Each charge's start came from a search of many sites, shapes and spins in r²SCAN and HSE06. HSE06 relaxed those starts. To find two states that a downhill path joins, one charge's structure is then given the other charge and relaxed. Each method relaxed both states at those spins, and followed each along the line through the minima, with closed shells kept unpolarised. Lower electronic states were searched for at both minima's structures, and not at the other points. The points take a looser SCF tolerance than the default, which moved a test's energy by under 0.2 meV. Where the carrier leaves its orbital on the defect, the difference of the two curves is extended as a straight line. Levels have Kumagai and Oba's correction (Phys. Rev. B 89, 195205), and count from that method's own band edges. The ions beyond the cell are added, as a second vibration that a point charge displaces, to the relaxation energies, Huang–Rhys factors, light, barriers and cross-sections. Cross-sections follow Alkauskas, Yan and Van de Walle (Phys. Rev. B 90, 075202), on each method's anharmonic curves. All take HSE06's electron–phonon coupling with the bands within 26 meV of the edge, uncorrected for the cell's charge, and a point charge's Sommerfeld factor at HSE06's harmonic mean mass. That analysis is by our own code. There is no spin–orbit coupling, dispersion term, vibrational entropy or narrowing of the gap by vibrations.", "lab_check": {"result": "This kind missed most of the marks that were set before it was compared with measurements. Only its levels passed. The figures are HSE06's, mostly for Si, Ge and GaN, and no gate oxide or silicon nitride was checked.", "levels": "Passed in HSE06 and DD-r²SCAN, and missed in the other two. 55 of 57 were found, and missed by 0.13 eV on average (10% of the gap), and by up to 0.67. DD-r²SCAN's missed by 0.13, HISS's by 0.18 and r²SCAN's by 0.28. Differences within a host missed by 0.14 eV, which is 90% of their mean size, though those over 0.2 eV had the right sign in 93% of pairs. The only three in oxides (Ga₂O₃ and ZnO) were all about 0.4 eV too shallow (34 to 71% of their depth). HSE06's gaps of GaN and AlN are 8% too narrow, and the other hybrids' 5 to 16% too wide. Oxides' gaps may be further off.", "relaxation_energies": "Missed. 20 were too large by 0.17 eV on average (53% of the measured mean), as an offset and not a factor, and the other hybrids' were larger still. In GaN about 0.07 eV of that comes from how the measured ones are defined. Changes within a host were good to 28%, and those over 0.1 eV had the right sign in 96% of pairs. Ten phonon energies were 37% too low, largely as they leave out the ions beyond the cell.", "light": "Missed. All 16 energies were too low, by 0.45 eV on average (17%; DD-r²SCAN's missed by 12% and HISS's by 11%) and by up to 1.3 in ZnO, though changes over 0.2 eV within a host all had the right sign. Ten widths in GaN were within 11% on average, but their order was unreliable.", "cross_sections": "Missed badly. 30 of 44 got a value. The 16 that release under three times their relaxation energy were off by a median factor of 10, and by up to 10⁵. The other 14 were off by a median factor of about 6,000, and by up to 10¹⁰ or more, nearly all too low, as were all 7 at attractive centres.", "barriers": "Missed. The cross-sections' own had a value for only 11, which missed by 0.02 eV on average, or as much as their size. Of the 16 classical barriers on the curves, 8 were under 0.1 eV, and the rest were 0.12 to 2.3 eV. So a high barrier or a small cross-section here doesn't show that the real capture is slow."}, "known_error": "A random sample, of 69 levels of 25 defects, was repeated in HSE06 in a cell about twice as large, at one k-point. In gaps over 2 eV the levels moved by 0.3% of the gap on average, the relaxation energies by 1.5% of their mean and the barriers by 5% of theirs. In narrower gaps those were 1.3%, 7% and 27%, the last mostly in a few cases. Cross-sections typically moved under twofold, but at worst by over 10⁵ (in Ge). By the later, fuller set of those repeats, about one in nine distances between the minima, and one in seven Huang–Rhys factors, moved by 10% or more. Searching 26 crossings in all coordinates changed their barriers by about 20% of their mean, and lowered 5 by over 0.1 eV. In a small cell, VASP's HSE06 repeated 172 sums of the two relaxation energies to 0.3% of their mean in the wider gaps, and to 0.5% in the narrower. In one more it ended in another electronic state, and was 55% higher. A barrier that rests on an extended curve is rough. Searching 47 defects again, with three times the random moves, found a state that was over 0.1 eV lower at 5 of their 154 stable charges (3%), all in oxides.", "definitions": "Q is the mass-weighted distance along the straight line from the higher charge's minimum (x = 0) to the lower's (x = 1). A charge's relaxation energy is its energy at the other's structure above its own minimum. Its phonon energy is from the cell's curvature along Q about that minimum, and its Huang–Rhys factor counts the phonons in its relaxation. A barrier on the curves is the least classical energy at which the two states meet, with the carrier at its band's edge. Tunnelling or a crossing off the line can make a real activation energy far lower, and a repulsive centre's field adds to it. Marcus's is (released − λ)²/4λ, for the mean relaxation energy λ, where the two are within twofold. A capture is inverted if it releases more than the final charge's relaxation energy. Light's energies are vertical ones, between the level and that band's edge. They're given where they lie in the gap and both charges keep the carrier on the defect, and don't show that it glows. A width is at half height, for a Gaussian. It takes one vibration along the line for all those in the cell, and so is narrower than they would give wherever soft and stiff ones both take part. A cross-section is for direct capture by many phonons alone, into one final structure, and is the coefficient over √(3kT/m), with the density-of-states mass. It leaves out capture through excited or hydrogen-like states, other vibrations, Auger capture and light, so a real one can be far larger. The carrier is taken to be in its band, though many oxides trap holes by themselves. A host's atom between the sites, with an empty site beside it, has sometimes just swung aside by about 1 Å, with its bonds whole. A small v is a vacancy.", "band_gap_eV": {"HSE06": 1.83, "DD-r²SCAN": 1.88, "HISS": 2.15, "r²SCAN": 1.38}, "level_above_valence_band_eV": {"HSE06": 0.63, "DD-r²SCAN": 0.58, "HISS": 0.92, "r²SCAN": 0.26}, "distance_between_the_minima_u½Å": {"HSE06": 0.79, "DD-r²SCAN": 0.8, "HISS": 0.82, "r²SCAN": 0.76}, "longest_move_of_an_atom_Å": {"HSE06": 0.04, "DD-r²SCAN": 0.04, "HISS": 0.05, "r²SCAN": 0.04}, "states": [{"charge": 2, "net_spin_μB": 0, "structure_in_HSE06": "One Bi lies on a 4-fold site of B, with 4 As at 2.51 Å.", "relaxation_energy_eV": {"HSE06": 0.08, "DD-r²SCAN": 0.09, "HISS": 0.09, "r²SCAN": 0.08}, "phonon_energy_meV": {"HSE06": 34, "DD-r²SCAN": 34, "HISS": 35, "r²SCAN": 34}, "Huang_Rhys_factor": {"HSE06": 2.4, "DD-r²SCAN": 2.5, "HISS": 2.7, "r²SCAN": 2.3}}, {"charge": 1, "net_spin_μB": 1, "structure_in_HSE06": "One Bi lies on a 4-fold site of B, with 4 As at 2.55 Å.", "relaxation_energy_eV": {"HSE06": 0.08, "DD-r²SCAN": 0.09, "HISS": 0.09, "r²SCAN": 0.08}, "phonon_energy_meV": {"HSE06": 33, "DD-r²SCAN": 33, "HISS": 33, "r²SCAN": 33}, "Huang_Rhys_factor": {"HSE06": 2.5, "DD-r²SCAN": 2.6, "HISS": 2.8, "r²SCAN": 2.3}}], "electron_capture": {"reaction": "Bi_B(+2) + e⁻ → Bi_B(+1)", "centre": "attractive", "energy_released_eV": {"HSE06": 1.19, "DD-r²SCAN": 1.3, "HISS": 1.23, "r²SCAN": 1.11}, "barrier_rests_on_an_extended_curve_in": "HSE06, DD-r²SCAN, HISS and r²SCAN", "barrier_on_the_curves_eV": {"HSE06": "over 2.5", "DD-r²SCAN": "over 2.5", "HISS": "over 2.5", "r²SCAN": "over 2.5"}, "Marcus's_barrier_eV": {"HSE06": "over 2.5", "DD-r²SCAN": "over 2.5", "HISS": "over 2.5", "r²SCAN": "over 2.5"}, "emitted_light_eV": {"HSE06": 1.11, "DD-r²SCAN": 1.22, "HISS": 1.14, "r²SCAN": 1.04}, "its_width_at_0_K_eV": {"HSE06": 0.12, "DD-r²SCAN": 0.13, "HISS": 0.13, "r²SCAN": 0.12}, "absorbed_light_that_frees_the_carrier_eV": {"HSE06": 1.28, "DD-r²SCAN": 1.39, "HISS": 1.32, "r²SCAN": 1.19}, "doubts_on_the_cross_section": "In HSE06 the capture releases over three times its relaxation energy, where one vibration gives far too little, and other routes usually take over. An attractive centre often captures much faster through its hydrogen-like states.", "direct_multiphonon_cross_section_at_300_K_cm²": {"HSE06": "under 1e-24", "DD-r²SCAN": "under 1e-24", "HISS": "under 1e-24", "r²SCAN": "under 1e-24"}, "in_HSE06": {"coupling_eV_per_u½Å": 0.017, "coupling_taken_at": "Bi_B(+1)", "Sommerfeld_factor_at_300_K": 18.0}}, "hole_capture": {"reaction": "Bi_B(+1) + h⁺ → Bi_B(+2)", "centre": "repulsive", "energy_released_eV": {"HSE06": 0.63, "DD-r²SCAN": 0.58, "HISS": 0.92, "r²SCAN": 0.26}, "barrier_on_the_curves_eV": {"HSE06": 0.93, "DD-r²SCAN": 0.73, "HISS": 1.9, "r²SCAN": 0.11}, "Marcus's_barrier_eV": {"HSE06": 0.91, "DD-r²SCAN": 0.7, "HISS": 1.83, "r²SCAN": 0.11}, "emitted_light_eV": {"HSE06": 0.55, "DD-r²SCAN": 0.49, "HISS": 0.83, "r²SCAN": 0.18}, "its_width_at_0_K_eV": {"HSE06": 0.12, "DD-r²SCAN": 0.13, "HISS": 0.13, "r²SCAN": 0.12}, "absorbed_light_that_frees_the_carrier_eV": {"HSE06": 0.71, "DD-r²SCAN": 0.66, "HISS": 1.01, "r²SCAN": 0.34}, "doubts_on_the_cross_section": "In HSE06 the capture releases over three times its relaxation energy, where one vibration gives far too little, and other routes usually take over. The coupling along the line is very weak, as it is where symmetry forbids it, so other vibrations, or a band just past the edge, may carry the capture.", "direct_multiphonon_cross_section_at_300_K_cm²": {"HSE06": "under 1e-24", "DD-r²SCAN": "under 1e-24", "HISS": "under 1e-24", "r²SCAN": 5.3e-23}, "in_HSE06": {"coupling_eV_per_u½Å": 0.0, "coupling_taken_at": "Bi_B(+2)", "Sommerfeld_factor_at_300_K": 0.023}}, "agreement_between_methods": {"the_level_lies": {"in the gap's lower half": "HSE06, DD-r²SCAN, HISS and r²SCAN"}, "the_lower_barrier_on_the_curves_is": {"the hole's": "HSE06, DD-r²SCAN, HISS and r²SCAN"}, "the_electron's_capture_is": {"inverted": "HSE06, DD-r²SCAN, HISS and r²SCAN"}, "the_hole's_capture_is": {"inverted": "HSE06, DD-r²SCAN, HISS and r²SCAN"}, "range_of_λ_among_the_hybrids_as_percent_of_its_mean": 12}, "atoms_in_HSE06": {"orbital_that_takes_the_carrier": "By Löwdin's projections at x = 0.5 and one k-point, which can make like atoms differ, it has 15% on Bi1 (mostly s), 12% on As1 (mostly p), 12% on As2 (mostly p), 12% on As4 (mostly p) and 11% on As3 (mostly p), and 5% on the half of the atoms that is furthest from the defect.", "bonds_and_near_distances_that_change_most_Å_from_+2_to_+1": ["As3–Bi1 2.510 → 2.552", "Bi1–As4 2.510 → 2.552", "As1–Bi1 2.510 → 2.552", "As2–Bi1 2.510 → 2.552", "B1–As3 2.048 → 2.039", "B2–As4 2.048 → 2.039"], "columns": "atom | place at x = 0, in Å from the defect's middle | move to x = 1, in Å | moments at x = 0 and 1, in μB | Bader charges likewise", "nearest_atoms": ["Bi1 | 0.00 0.00 0.00 | 0.00 0.00 0.00 | 0.00 0.05 | 0.44 0.49", "As1 | 1.45 1.45 1.45 | 0.02 0.02 0.02 | 0.00 0.12 | -0.31 -0.37", "As2 | -1.45 1.45 -1.45 | -0.02 0.02 -0.02 | 0.00 0.12 | -0.31 -0.37", "As3 | 1.45 -1.45 -1.45 | 0.03 -0.03 -0.03 | 0.00 0.12 | -0.31 -0.37", "As4 | -1.45 -1.45 1.45 | -0.03 -0.02 0.03 | 0.00 0.12 | -0.31 -0.37", "B1 | 2.46 0.01 -2.46 | 0.00 -0.01 0.00 | 0.00 0.01 | 0.21 0.22", "B2 | -2.46 0.01 2.46 | 0.00 -0.01 0.00 | 0.00 0.01 | 0.21 0.22"]}, "curves_in_HSE06": {"columns": "x | Q in u½Å | the cell's energy in eV above its own minimum, of Bi_B(+2) | of Bi_B(+1). Brackets mark a point that the curve leaves out, as one charge's electrons are changing their state there or before it, and a dash one that wasn't obtained.", "points": ["-5.08 | -4.01 | 2.621 | (3.475)", "-3.82 | -3.02 | 1.418 | 2.118", "-2.58 | -2.04 | 0.617 | 1.127", "-1.29 | -1.02 | 0.148 | 0.445", "0.00 | 0.00 | 0.000 | 0.082", "0.25 | 0.20 | 0.005 | 0.046", "0.50 | 0.39 | 0.021 | 0.020", "0.75 | 0.59 | 0.047 | 0.005", "1.00 | 0.79 | 0.082 | 0.000", "2.32 | 1.83 | 0.423 | 0.133", "3.83 | 3.02 | 1.097 | 0.582", "5.46 | 4.31 | 2.120 | 1.379", "7.27 | 5.73 | 3.543 | 2.576"]}, "host_crystal": {"primitive_cell_Å": ["2.3922 -2.3922 0.0000", "-2.3922 0.0000 -2.3922", "2.3922 2.3922 0.0000"], "supercell_matrix": [[-3, 0, 3], [-3, 0, -3], [-3, -6, -3]], "nearest_image_Å": 14.4, "means_over_directions_in_r²SCAN": {"optical_permittivity": 9.33, "static_permittivity": 9.39, "mean_longitudinal_optical_phonon_meV": 87}, "masses_of_one_band_and_valley_in_HSE06": {"electron": {"density_of_states": 0.35, "harmonic_mean": 0.28}, "hole": {"density_of_states": 0.47, "harmonic_mean": 0.22}}}, "run_times": ["HSE06 relaxation and search for lower electronic states in our DFT code, 3 runs (216 atoms): 26 to 35 s each on one H100.", "HSE06 in our DFT code: both charges' relaxations, the points of both curves, and the searches for lower electronic states (216 atoms): 233 s on one H100.", "HSE06 relaxation of the perfect supercell, and band edges in the primitive cell, in our DFT code (216 atoms): 12 s on one H200.", "HSE06 electron–phonon couplings with the band edges in our DFT code (216 atoms): 150 s on one H100.", "DD-r²SCAN in our DFT code: both charges' relaxations, the points of both curves, and the searches for lower electronic states (216 atoms): 312 s on one H100.", "DD-r²SCAN relaxation of the perfect supercell, and band edges in the primitive cell, in our DFT code (216 atoms): 22 s on one H200.", "HISS in our DFT code: both charges' relaxations, the points of both curves, and the searches for lower electronic states (216 atoms): 313 s on one H100.", "HISS relaxation of the perfect supercell, and band edges in the primitive cell, in our DFT code (216 atoms): 29 s on one H200.", "r²SCAN in our DFT code: both charges' relaxations, the points of both curves, and the searches for lower electronic states (216 atoms): 1,685 s on 32 vCPUs (AMD EPYC 9755).", "r²SCAN relaxation of the perfect supercell, and band edges in the primitive cell, in our DFT code (216 atoms): 34 s on 32 vCPUs (AMD EPYC)."]}